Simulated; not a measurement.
{"formula": "HfTiC", "space_group": "C2/m", "property": "plasma frequency and Fermi velocity", "method": {"name": "r²SCAN", "program": "The DFT code and BoltzTraP2 26.3.1", "known_error": "In our tests on 28 metals, its plasma frequencies missed the measured ones by 13% in the median and were mostly too high, most of all in the magnets Fe and FeSn, at 1.7 and 2.6 times the measured."}, "notes": ["BoltzTraP2 interpolated the bands from 704 irreducible k-points. The sums over the Fermi surface are at 300 K, without spin–orbit coupling. The plasma frequency is Drude's, unscreened. All electrons are taken to have one mean free path λ, which isn't calculated. Correlations that make electrons heavier are left out."], "values": {"plasma_frequency_eV": 3.11, "rms_fermi_velocity_1e5_m_per_s": 3.16, "resistivity_times_mean_free_path_1e-16_ohm_m2": 17.0, "lowest_plasma_frequency_eV": 2.4, "highest_plasma_frequency_eV": 3.55, "resistivity_times_mean_free_path_along_best_axis_1e-16_ohm_m2": 12.8, "resistivity_times_mean_free_path_along_worst_axis_1e-16_ohm_m2": 26.4}, "structure": {"cell": {"a": 10.294, "b": 3.173, "c": 5.544, "beta": 97.59}, "sites": [["Hf", "4i", 0.1225, 0, 0.3622], ["Ti", "4i", 0.3903, 0, 0.1382], ["C", "2a", 0, 0, 0], ["C", "2d", 0, 0.5, 0.5]], "relaxed_in": "r²SCAN", "starting_structure": "a calculated one from the Alexandria database"}, "ground_state": {"method": "r²SCAN", "program": "dft", "energy_above_hull_meV_per_atom": 72, "magnetic_order": "none"}, "notes_on_the_results": {"notes": ["The plasma frequency is 3.55 eV at 4° from the normal to the ab plane, 3.26 along b and 2.40 at 4° from a, with a root mean square of 3.11. On their own k-mesh, these sums have 0.56 states per eV and atom at the Fermi level.", "The resistivity times λ is 12.8 × 10⁻¹⁶ Ω m² at 8° from the normal to the ab plane, 16.5 along b and 26.4 at 8° from a, with a harmonic mean of 17.0."]}, "run_times": {"this_property": ["r²SCAN single point with band energies, 3 runs (6 atoms, 540 k-points): from 8 s (bands at 320 k-points) to 12 s (bands at 704 k-points) on 16 vCPUs (AMD EPYC), summing to 30 s.", "BoltzTraP2, band interpolation and Boltzmann transport, 2 runs (6 atoms, 4 bands): 3 s (248 irreducible k-points) and 3 s (704 irreducible k-points) on 4 vCPUs (AMD EPYC).", "Together these used 8.4 vCPU-minutes."]}}